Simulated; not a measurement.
{"formula": "Li2ZnMn3O8", "space_group": "P2_13", "property": "a calculation that gave no result", "of": {"calculation": "magnetocrystalline anisotropy", "settings": {"functional": "r2SCAN", "self-consistent": false}}, "method": {"name": "magnetocrystalline anisotropy, for the crystal as relaxed in r²SCAN+U (U = 1.7 eV on Mn)", "program": "dft"}, "notes": ["The remaining notes are on the crystal's structure and ground state.", "In our tests on oxides, the gap in r²SCAN with a U missed measured ones by 0.5 eV on average, and was about as often too wide as too narrow.", "r²SCAN+U can choose the wrong magnetic order, or give one to a crystal that really has none."], "structure": {"cell": {"a": 8.162}, "sites": [["Li", "4a", 0.0037, 0.0037, 0.0037], ["Li", "4a", 0.6253, 0.6253, 0.6253], ["Zn", "4a", 0.2456, 0.2456, 0.2456], ["Mn", "12b", 0.125, 0.1287, 0.6267], ["O", "4a", 0.3853, 0.3853, 0.3853], ["O", "4a", 0.8647, 0.8647, 0.8647], ["O", "12b", 0.1006, 0.1274, 0.3914], ["O", "12b", 0.1215, 0.1499, 0.8559]], "relaxed_in": "r²SCAN+U (U = 1.7 eV on Mn)", "starting_structure": "a calculated one from the Materials Project"}, "ground_state": {"method": "r²SCAN+U", "program": "dft", "energy_above_hull_meV_per_atom": 0, "magnetic_order": "ferromagnetic"}, "notes_on_the_results": {"notes": ["No orbital moments are given, since the spins' response to spin–orbit coupling comes out unstable. By its cubic symmetry the crystal has no anisotropy of second order. An unstable response may be the method's fault, or the calculated collinear order may be no minimum.", "The remaining notes are on the crystal's structure and ground state.", "The gap depends on the magnetic order: on the k-points of the final runs in r²SCAN+U, an order with opposed spins at +5.4 meV per Mn has a gap about 0.4 eV wider than the given order's."]}, "run_times": {"this_calculation": ["r²SCAN single point with force-theorem magnetic anisotropy, stopped by an error, 3 runs (56 atoms, 3×3×3 k-mesh, spin-polarised): 1.7 to 4.0 min each on 16 vCPUs (AMD EPYC), summing to 7.6 min."]}}